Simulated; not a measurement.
{"formula": "Zr3N2", "space_group": "R-3m", "property": "relaxed structure and formation energy", "method": {"name": "r²SCAN", "program": "dft", "known_error": "On compounds other than oxides and halides in our tests, it missed measured formation enthalpies by 0.06 eV per atom and volumes by 1.6% on average. Its competing phases and elements may have used any of our builds. Put on one zero, their energies agreed within 0.13 meV per atom in nine of ten, but about one magnetic run in fifty ended in another state."}, "notes": ["A learned potential took the relaxation's first steps, and DFT finished it. No distortion of lower symmetry was looked for, except any that an order of spins or orbitals brings, so the crystal may be unstable against one.", "The hull is built from a list of measured and predicted phases of these elements, in the same method. Most of those were relaxed by a learned potential and then loosely by DFT, which in a few left the potential's cell as it was.", "In our tests the cohesive energies of 22 transition metals missed by 0.4 eV per atom on average, and a compound carries its elements' errors in proportion.", "The states at the Fermi level are averaged over about 0.1 eV.", "A label such as Zr1 counts that element's sites, in the structure's order.", "The formation energy is relative to ω-Zr (lower in r²SCAN than its usual form) and N₂ molecules."], "structure": {"cell": {"a": 3.266, "c": 23.648}, "sites": [["Zr", "3a", 0, 0, 0], ["Zr", "6c", 0, 0, 0.2222], ["N", "6c", 0, 0, 0.3885]], "relaxed_in": "r²SCAN", "before_relaxation": {"source": "a calculated one from the Alexandria database", "space_group": "R-3m", "cell": {"a": 3.282, "c": 23.735}, "sites": [["Zr", "3a", 0, 0, 0], ["Zr", "6c", 0, 0, 0.2224], ["N", "6c", 0, 0, 0.3894]]}}, "values": {"formation_energy_eV_per_atom": -1.595, "energy_above_hull_meV_per_atom": 14, "cohesive_energy_eV_per_atom": 6.92, "band_gap_eV": 0.0, "states_at_fermi_level_per_eV_per_atom": 0.4, "unenhanced_sommerfeld_coefficient_mJ_per_K2_per_mol_of_atoms": 0.95, "density_g_per_cm3": 6.88, "volume_Å3_per_atom": 14.56, "magnetic_order": "none", "dimensions_of_bonding": 3, "is_polar": false, "nearest_neighbours_Å": {"Zr–N": 2.29}, "neighbours": {"Zr1": "6 N at 2.29 Å and 12 Zr (6 at 3.23 and 6 at 3.27 Å) [ZrN₆ octahedron]", "Zr2": "3 N at 2.30 Å and 12 Zr (6 at 3.23 and 6 at 3.27 Å)", "N": "6 Zr (3 at 2.29 and 3 at 2.30 Å)"}, "lowest_mixture_of_other_formulas": [{"formula": "Zr2N", "space_group": "P4_2/mnm", "share_of_atoms": 0.6, "formation_energy_eV_per_atom": -1.38, "structure_is_from": "the Materials Project"}, {"formula": "ZrN", "space_group": "P6_3/mmc", "share_of_atoms": 0.4, "formation_energy_eV_per_atom": -1.953, "structure_is_from": "our own calculations"}], "energy_above_that_mixture_meV_per_atom": 14}, "notes_on_the_results": {"notes": ["Through its 6 N, Zr1 shares edges with 12 Zr, and corners with 6 Zr (Zr–N–Zr 180°). Through its 3 N, Zr2 shares edges with 3 Zr, and corners with 9 Zr (Zr–N–Zr 90 to 180°).", "The ZrN in the mixture lies 16 meV per atom below a measured form, which is in space group Fm-3m (COD 1538058).", "Another structure of this formula, one from the Materials Project in space group R-3c, lies 16 meV per atom above the crystal.", "The relaxed crystal is itself among the listed phases, one built by analogy with a form of Hf₃N₂.", "No lower state came from starting with parallel or opposed spins."]}, "run_times": {"relaxation_and_ground_state": ["The learned potential PET-MAD, first guess at the structure, which DFT may not use (5 atoms): 14 s on 4 vCPUs (AMD EPYC).", "r²SCAN single point, 9 runs: from 5 s (5 atoms, 121 k-points, spin-polarised) to 14 s (10 atoms, 256 k-points, spin-polarised, light settings) on 4 vCPUs (AMD EPYC), summing to 85 s.", "r²SCAN single point, 2 runs (10 atoms, 256 k-points, spin-polarised, light settings): 13 to 17 s each on 16 vCPUs (AMD EPYC).", "r²SCAN relaxation (5 atoms, 578 k-points, 6 steps): 12 s on 4 vCPUs (AMD EPYC).", "r²SCAN single point with band energies (5 atoms, 722 k-points, bands at 319 k-points): 14 s on 4 vCPUs (AMD EPYC).", "Together these used 16 vCPU-minutes."]}}